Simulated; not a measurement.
{"series": "A molecule breaks one of a surface atom's bonds (the etchant: CHF₃; the proton's relay: none; the surface: amorphous SiO₂ with 4.1 OH per nm²; the site: 1; the atom's end groups at first: F; the kind of bond: one to the solid; the earlier steps' gas: HF)", "what_changes": "the number of earlier steps on that atom", "about": "These values are gathered from the members' own records, and the series may have further members that aren't given here. A pair of members is compared in the methods that have both. The methods disagree on it if two put it in opposite orders, each by more than any stated margin, and it's otherwise too close to tell if one is within that margin. Signs are counted likewise. A percentage is null where the mean size is within the margin. Agreement between methods doesn't show that they're right.", "quantities": [{"quantity": "the barrier from the lowest earlier minimum on the surface to the saddle, in eV", "methods_and_checks": ["Plane-wave PAW DFT on slabs in VASP 6.6.1, with no zero-point terms. A learned potential proposed the structures, r²SCAN+rVV10 converged them, and any other method is a single point on those. Where 17 saddles from the same search were set against experiments, mostly for small molecules on silicon and metals, r²SCAN+rVV10's energy from the gas was off by 0.38 eV on average (70% of their mean size), and too low in 16. Against seven measured activation energies of eliminations from silanes, halodisilanes and germanes in the gas, r²SCAN+rVV10 with zero-point terms was off by 0.18 eV on average (8%), and missed our mark on the changes between like reactions (0.28 eV off, or about 100% of their mean size). On those molecules ωB97M-V (7%) and CCSD(T) (5%) met our marks. The highest step of one atom's removal didn't predict the measured activation energies of eight whole etches of Si and SiO₂, and missed our mark. Three of those, all by halogens or their atoms, had a stage for which no path to a stable product was found, and the other five were off by 0.8 eV on average (about 80%). These checks, and any counts of repeated searches, are from calculations in our DFT code, another code. The quickest 26 of 28 steps that were searched afresh in both codes had the same sort of outcome, though in one a search found only a part of the path. Their r²SCAN+rVV10 barriers and other energies differed by a mean 0.018 eV (under 2%), and by at most 0.05 eV but for two reaction energies (0.13 and 0.28 eV), whose searches probably found different products. The other 2 weren't compared. RPBE has no dispersion term, so can put a state that dispersion binds, as it does a large adsorbed molecule, far too high. The methods' agreement is therefore also counted without it. A value “on a cluster” is a hybrid's on the slab, corrected to the named method on a cluster that is cut from it, and so isn't independent of that hybrid's."], "members": [{"member": "0, (*O)₃SiF, bond to *O (a back bond)", "note": "Its own record lists a doubt. Its saddle is very loose, or another motion's. It counts from a form of the surface 0.25 eV below the prepared one.", "r²SCAN+rVV10": 2.38, "CCSD(T) on a cluster": 2.52, "HSE06-D3(BJ)": 2.52, "rev-vdW-DF2": 2.25, "RPBE": 2.33, "ωB97M-V on a cluster": 2.39}, {"member": "1, (*O)₂SiF₂, bond to *O (a back bond)", "note": "Its own record lists a doubt. Its saddle is very loose, or another motion's.", "r²SCAN+rVV10": 2.35, "CCSD(T) on a cluster": 2.67, "HSE06-D3(BJ)": 2.61, "rev-vdW-DF2": 2.28, "RPBE": 2.67, "ωB97M-V on a cluster": 2.51}, {"member": "2, (*O)SiF₃, bond to *O (a back bond)", "note": "Its own record lists a doubt. Its saddle is very loose, or another motion's.", "r²SCAN+rVV10": 2.05, "CCSD(T) on a cluster": 2.28, "HSE06-D3(BJ)": 2.22, "rev-vdW-DF2": 1.99, "RPBE": 2.25, "ωB97M-V on a cluster": 2.13}], "agreement": {"margin": 0.03, "all methods but CCSD(T) on a cluster and RPBE and ωB97M-V on a cluster": {"on_each_member's_sign": {"agree": 3, "disagree": 0}, "on_each_pair's_order": {"agree": 2, "disagree": 0, "too_close_to_tell": 1}}, "all methods": {"on_each_member's_sign": {"agree": 3, "disagree": 0}, "on_each_pair's_order": {"agree": 2, "disagree": 0, "too_close_to_tell": 1}}, "HSE06-D3(BJ) against r²SCAN+rVV10": {"on_each_member's_sign": {"agree": 3, "disagree": 0}, "on_each_pair's_order": {"agree": 2, "disagree": 0, "too_close_to_tell": 1}, "mean_difference": 0.19, "mean_absolute_difference_as_percent_of_the_mean_size": 8.4, "mean_absolute_difference_in_changes_between_members_as_percent_of_their_mean_size": 36.4}, "rev-vdW-DF2 against r²SCAN+rVV10": {"on_each_member's_sign": {"agree": 3, "disagree": 0}, "on_each_pair's_order": {"agree": 2, "disagree": 0, "too_close_to_tell": 1}, "mean_difference": -0.0867, "mean_absolute_difference_as_percent_of_the_mean_size": 3.8, "mean_absolute_difference_in_changes_between_members_as_percent_of_their_mean_size": 21.2}, "CCSD(T) on a cluster against r²SCAN+rVV10": {"on_each_member's_sign": {"agree": 3, "disagree": 0}, "on_each_pair's_order": {"agree": 2, "disagree": 0, "too_close_to_tell": 1}, "mean_difference": 0.23, "mean_absolute_difference_as_percent_of_the_mean_size": 10.2, "mean_absolute_difference_in_changes_between_members_as_percent_of_their_mean_size": 54.5}, "RPBE against r²SCAN+rVV10": {"on_each_member's_sign": {"agree": 3, "disagree": 0}, "on_each_pair's_order": {"agree": 2, "disagree": 0, "too_close_to_tell": 1}, "mean_difference": 0.157, "mean_absolute_difference_as_percent_of_the_mean_size": 8.4, "mean_absolute_difference_in_changes_between_members_as_percent_of_their_mean_size": 112.1}, "ωB97M-V on a cluster against r²SCAN+rVV10": {"on_each_member's_sign": {"agree": 3, "disagree": 0}, "on_each_pair's_order": {"agree": 2, "disagree": 0, "too_close_to_tell": 1}, "mean_difference": 0.0833, "mean_absolute_difference_as_percent_of_the_mean_size": 3.7, "mean_absolute_difference_in_changes_between_members_as_percent_of_their_mean_size": 45.5}}}, {"quantity": "the largest rise on the whole way from the reactants to the products, any desorption included, in eV", "methods_and_checks": ["Plane-wave PAW DFT on slabs in VASP 6.6.1, with no zero-point terms. A learned potential proposed the structures, r²SCAN+rVV10 converged them, and any other method is a single point on those. Where 17 saddles from the same search were set against experiments, mostly for small molecules on silicon and metals, r²SCAN+rVV10's energy from the gas was off by 0.38 eV on average (70% of their mean size), and too low in 16. Against seven measured activation energies of eliminations from silanes, halodisilanes and germanes in the gas, r²SCAN+rVV10 with zero-point terms was off by 0.18 eV on average (8%), and missed our mark on the changes between like reactions (0.28 eV off, or about 100% of their mean size). On those molecules ωB97M-V (7%) and CCSD(T) (5%) met our marks. The highest step of one atom's removal didn't predict the measured activation energies of eight whole etches of Si and SiO₂, and missed our mark. Three of those, all by halogens or their atoms, had a stage for which no path to a stable product was found, and the other five were off by 0.8 eV on average (about 80%). These checks, and any counts of repeated searches, are from calculations in our DFT code, another code. The quickest 26 of 28 steps that were searched afresh in both codes had the same sort of outcome, though in one a search found only a part of the path. Their r²SCAN+rVV10 barriers and other energies differed by a mean 0.018 eV (under 2%), and by at most 0.05 eV but for two reaction energies (0.13 and 0.28 eV), whose searches probably found different products. The other 2 weren't compared. RPBE has no dispersion term, so can put a state that dispersion binds, as it does a large adsorbed molecule, far too high. The methods' agreement is therefore also counted without it. A value “on a cluster” is a hybrid's on the slab, corrected to the named method on a cluster that is cut from it, and so isn't independent of that hybrid's."], "members": [{"member": "0, (*O)₃SiF, bond to *O (a back bond)", "note": "Its own record lists a doubt. Its saddle is very loose, or another motion's. It counts from a form of the surface 0.25 eV below the prepared one.", "r²SCAN+rVV10": 2.38, "CCSD(T) on a cluster": 2.52, "HSE06-D3(BJ)": 2.52, "rev-vdW-DF2": 2.25, "RPBE": 2.65, "ωB97M-V on a cluster": 2.39}, {"member": "1, (*O)₂SiF₂, bond to *O (a back bond)", "note": "Its own record lists a doubt. Its saddle is very loose, or another motion's.", "r²SCAN+rVV10": 2.35, "CCSD(T) on a cluster": 2.67, "HSE06-D3(BJ)": 2.61, "rev-vdW-DF2": 2.28, "RPBE": 2.81, "ωB97M-V on a cluster": 2.51}, {"member": "2, (*O)SiF₃, bond to *O (a back bond)", "note": "Its own record lists a doubt. Its saddle is very loose, or another motion's.", "r²SCAN+rVV10": 2.05, "CCSD(T) on a cluster": 2.28, "HSE06-D3(BJ)": 2.22, "rev-vdW-DF2": 1.99, "RPBE": 2.52, "ωB97M-V on a cluster": 2.13}], "agreement": {"margin": 0.03, "all methods but CCSD(T) on a cluster and RPBE and ωB97M-V on a cluster": {"on_each_member's_sign": {"agree": 3, "disagree": 0}, "on_each_pair's_order": {"agree": 2, "disagree": 0, "too_close_to_tell": 1}}, "all methods": {"on_each_member's_sign": {"agree": 3, "disagree": 0}, "on_each_pair's_order": {"agree": 2, "disagree": 0, "too_close_to_tell": 1}}, "HSE06-D3(BJ) against r²SCAN+rVV10": {"on_each_member's_sign": {"agree": 3, "disagree": 0}, "on_each_pair's_order": {"agree": 2, "disagree": 0, "too_close_to_tell": 1}, "mean_difference": 0.19, "mean_absolute_difference_as_percent_of_the_mean_size": 8.4, "mean_absolute_difference_in_changes_between_members_as_percent_of_their_mean_size": 36.4}, "rev-vdW-DF2 against r²SCAN+rVV10": {"on_each_member's_sign": {"agree": 3, "disagree": 0}, "on_each_pair's_order": {"agree": 2, "disagree": 0, "too_close_to_tell": 1}, "mean_difference": -0.0867, "mean_absolute_difference_as_percent_of_the_mean_size": 3.8, "mean_absolute_difference_in_changes_between_members_as_percent_of_their_mean_size": 21.2}, "CCSD(T) on a cluster against r²SCAN+rVV10": {"on_each_member's_sign": {"agree": 3, "disagree": 0}, "on_each_pair's_order": {"agree": 2, "disagree": 0, "too_close_to_tell": 1}, "mean_difference": 0.23, "mean_absolute_difference_as_percent_of_the_mean_size": 10.2, "mean_absolute_difference_in_changes_between_members_as_percent_of_their_mean_size": 54.5}, "RPBE against r²SCAN+rVV10": {"on_each_member's_sign": {"agree": 3, "disagree": 0}, "on_each_pair's_order": {"agree": 2, "disagree": 0, "too_close_to_tell": 1}, "mean_difference": 0.4, "mean_absolute_difference_as_percent_of_the_mean_size": 17.7, "mean_absolute_difference_in_changes_between_members_as_percent_of_their_mean_size": 60.6}, "ωB97M-V on a cluster against r²SCAN+rVV10": {"on_each_member's_sign": {"agree": 3, "disagree": 0}, "on_each_pair's_order": {"agree": 2, "disagree": 0, "too_close_to_tell": 1}, "mean_difference": 0.0833, "mean_absolute_difference_as_percent_of_the_mean_size": 3.7, "mean_absolute_difference_in_changes_between_members_as_percent_of_their_mean_size": 45.5}}}, {"quantity": "the saddle's energy from the gas, in eV", "methods_and_checks": ["Plane-wave PAW DFT on slabs in VASP 6.6.1, with no zero-point terms. A learned potential proposed the structures, r²SCAN+rVV10 converged them, and any other method is a single point on those. Where 17 saddles from the same search were set against experiments, mostly for small molecules on silicon and metals, r²SCAN+rVV10's energy from the gas was off by 0.38 eV on average (70% of their mean size), and too low in 16. Against seven measured activation energies of eliminations from silanes, halodisilanes and germanes in the gas, r²SCAN+rVV10 with zero-point terms was off by 0.18 eV on average (8%), and missed our mark on the changes between like reactions (0.28 eV off, or about 100% of their mean size). On those molecules ωB97M-V (7%) and CCSD(T) (5%) met our marks. The highest step of one atom's removal didn't predict the measured activation energies of eight whole etches of Si and SiO₂, and missed our mark. Three of those, all by halogens or their atoms, had a stage for which no path to a stable product was found, and the other five were off by 0.8 eV on average (about 80%). These checks, and any counts of repeated searches, are from calculations in our DFT code, another code. The quickest 26 of 28 steps that were searched afresh in both codes had the same sort of outcome, though in one a search found only a part of the path. Their r²SCAN+rVV10 barriers and other energies differed by a mean 0.018 eV (under 2%), and by at most 0.05 eV but for two reaction energies (0.13 and 0.28 eV), whose searches probably found different products. The other 2 weren't compared. RPBE has no dispersion term, so can put a state that dispersion binds, as it does a large adsorbed molecule, far too high. The methods' agreement is therefore also counted without it. A value “on a cluster” is a hybrid's on the slab, corrected to the named method on a cluster that is cut from it, and so isn't independent of that hybrid's."], "members": [{"member": "0, (*O)₃SiF, bond to *O (a back bond)", "note": "Its own record lists a doubt. Its saddle is very loose, or another motion's. It counts from a form of the surface 0.25 eV below the prepared one.", "r²SCAN+rVV10": 1.98, "CCSD(T) on a cluster": 2.22, "HSE06-D3(BJ)": 2.25, "rev-vdW-DF2": 1.94, "RPBE": 2.65, "ωB97M-V on a cluster": 2.08}, {"member": "1, (*O)₂SiF₂, bond to *O (a back bond)", "note": "Its own record lists a doubt. Its saddle is very loose, or another motion's.", "r²SCAN+rVV10": 1.94, "CCSD(T) on a cluster": 2.34, "HSE06-D3(BJ)": 2.28, "rev-vdW-DF2": 1.94, "RPBE": 2.81, "ωB97M-V on a cluster": 2.18}, {"member": "2, (*O)SiF₃, bond to *O (a back bond)", "note": "Its own record lists a doubt. Its saddle is very loose, or another motion's.", "r²SCAN+rVV10": 1.68, "CCSD(T) on a cluster": 2.03, "HSE06-D3(BJ)": 1.98, "rev-vdW-DF2": 1.73, "RPBE": 2.52, "ωB97M-V on a cluster": 1.86}], "agreement": {"margin": 0.03, "all methods but CCSD(T) on a cluster and RPBE and ωB97M-V on a cluster": {"on_each_member's_sign": {"agree": 3, "disagree": 0}, "on_each_pair's_order": {"agree": 2, "disagree": 0, "too_close_to_tell": 1}}, "all methods": {"on_each_member's_sign": {"agree": 3, "disagree": 0}, "on_each_pair's_order": {"agree": 2, "disagree": 1}}, "HSE06-D3(BJ) against r²SCAN+rVV10": {"on_each_member's_sign": {"agree": 3, "disagree": 0}, "on_each_pair's_order": {"agree": 2, "disagree": 0, "too_close_to_tell": 1}, "mean_difference": 0.303, "mean_absolute_difference_as_percent_of_the_mean_size": 16.2, "mean_absolute_difference_in_changes_between_members_as_percent_of_their_mean_size": 23.3}, "rev-vdW-DF2 against r²SCAN+rVV10": {"on_each_member's_sign": {"agree": 3, "disagree": 0}, "on_each_pair's_order": {"agree": 2, "disagree": 0, "too_close_to_tell": 1}, "mean_difference": 0.00333, "mean_absolute_difference_as_percent_of_the_mean_size": 1.6, "mean_absolute_difference_in_changes_between_members_as_percent_of_their_mean_size": 30.0}, "CCSD(T) on a cluster against r²SCAN+rVV10": {"on_each_member's_sign": {"agree": 3, "disagree": 0}, "on_each_pair's_order": {"agree": 2, "disagree": 1}, "mean_difference": 0.33, "mean_absolute_difference_as_percent_of_the_mean_size": 17.7, "mean_absolute_difference_in_changes_between_members_as_percent_of_their_mean_size": 53.3}, "RPBE against r²SCAN+rVV10": {"on_each_member's_sign": {"agree": 3, "disagree": 0}, "on_each_pair's_order": {"agree": 2, "disagree": 1}, "mean_difference": 0.793, "mean_absolute_difference_as_percent_of_the_mean_size": 42.5, "mean_absolute_difference_in_changes_between_members_as_percent_of_their_mean_size": 66.7}, "ωB97M-V on a cluster against r²SCAN+rVV10": {"on_each_member's_sign": {"agree": 3, "disagree": 0}, "on_each_pair's_order": {"agree": 2, "disagree": 1}, "mean_difference": 0.173, "mean_absolute_difference_as_percent_of_the_mean_size": 9.3, "mean_absolute_difference_in_changes_between_members_as_percent_of_their_mean_size": 46.7}}}, {"quantity": "the adsorption energy, in eV", "methods_and_checks": ["Plane-wave PAW DFT on slabs in VASP 6.6.1, with no zero-point terms. A learned potential proposed the structures, r²SCAN+rVV10 converged them, and any other method is a single point on those. Where 17 saddles from the same search were set against experiments, mostly for small molecules on silicon and metals, r²SCAN+rVV10's energy from the gas was off by 0.38 eV on average (70% of their mean size), and too low in 16. Against seven measured activation energies of eliminations from silanes, halodisilanes and germanes in the gas, r²SCAN+rVV10 with zero-point terms was off by 0.18 eV on average (8%), and missed our mark on the changes between like reactions (0.28 eV off, or about 100% of their mean size). On those molecules ωB97M-V (7%) and CCSD(T) (5%) met our marks. The highest step of one atom's removal didn't predict the measured activation energies of eight whole etches of Si and SiO₂, and missed our mark. Three of those, all by halogens or their atoms, had a stage for which no path to a stable product was found, and the other five were off by 0.8 eV on average (about 80%). These checks, and any counts of repeated searches, are from calculations in our DFT code, another code. The quickest 26 of 28 steps that were searched afresh in both codes had the same sort of outcome, though in one a search found only a part of the path. Their r²SCAN+rVV10 barriers and other energies differed by a mean 0.018 eV (under 2%), and by at most 0.05 eV but for two reaction energies (0.13 and 0.28 eV), whose searches probably found different products. The other 2 weren't compared. RPBE has no dispersion term, so can put a state that dispersion binds, as it does a large adsorbed molecule, far too high. The methods' agreement is therefore also counted without it. A value “on a cluster” is a hybrid's on the slab, corrected to the named method on a cluster that is cut from it, and so isn't independent of that hybrid's."], "members": [{"member": "0, (*O)₃SiF, bond to *O (a back bond)", "note": "Its own record lists a doubt. It counts from a form of the surface 0.25 eV below the prepared one.", "r²SCAN+rVV10": -0.4, "CCSD(T) on a cluster": -0.3, "HSE06-D3(BJ)": -0.27, "rev-vdW-DF2": -0.31, "RPBE": 0.31, "ωB97M-V on a cluster": -0.31}, {"member": "1, (*O)₂SiF₂, bond to *O (a back bond)", "note": "Its own record lists a doubt.", "r²SCAN+rVV10": -0.41, "CCSD(T) on a cluster": -0.33, "HSE06-D3(BJ)": -0.33, "rev-vdW-DF2": -0.35, "RPBE": 0.13, "ωB97M-V on a cluster": -0.34}, {"member": "2, (*O)SiF₃, bond to *O (a back bond)", "note": "Its own record lists a doubt.", "r²SCAN+rVV10": -0.37, "CCSD(T) on a cluster": -0.25, "HSE06-D3(BJ)": -0.23, "rev-vdW-DF2": -0.26, "RPBE": 0.27, "ωB97M-V on a cluster": -0.27}], "agreement": {"margin": 0.03, "all methods but CCSD(T) on a cluster and RPBE and ωB97M-V on a cluster": {"on_each_member's_sign": {"agree": 3, "disagree": 0}, "on_each_pair's_order": {"agree": 1, "disagree": 0, "too_close_to_tell": 2}}, "all methods": {"on_each_member's_sign": {"agree": 0, "disagree": 3}, "on_each_pair's_order": {"agree": 1, "disagree": 1, "too_close_to_tell": 1}}, "HSE06-D3(BJ) against r²SCAN+rVV10": {"on_each_member's_sign": {"agree": 3, "disagree": 0}, "on_each_pair's_order": {"agree": 1, "disagree": 0, "too_close_to_tell": 2}, "mean_difference": 0.117, "mean_absolute_difference_as_percent_of_the_mean_size": 29.7, "mean_absolute_difference_in_changes_between_members_as_percent_of_their_mean_size": null}, "rev-vdW-DF2 against r²SCAN+rVV10": {"on_each_member's_sign": {"agree": 3, "disagree": 0}, "on_each_pair's_order": {"agree": 1, "disagree": 0, "too_close_to_tell": 2}, "mean_difference": 0.0867, "mean_absolute_difference_as_percent_of_the_mean_size": 22.0, "mean_absolute_difference_in_changes_between_members_as_percent_of_their_mean_size": null}, "CCSD(T) on a cluster against r²SCAN+rVV10": {"on_each_member's_sign": {"agree": 3, "disagree": 0}, "on_each_pair's_order": {"agree": 1, "disagree": 0, "too_close_to_tell": 2}, "mean_difference": 0.1, "mean_absolute_difference_as_percent_of_the_mean_size": 25.4, "mean_absolute_difference_in_changes_between_members_as_percent_of_their_mean_size": null}, "RPBE against r²SCAN+rVV10": {"on_each_member's_sign": {"agree": 0, "disagree": 3}, "on_each_pair's_order": {"agree": 1, "disagree": 0, "too_close_to_tell": 2}, "mean_difference": 0.63, "mean_absolute_difference_as_percent_of_the_mean_size": 160.2, "mean_absolute_difference_in_changes_between_members_as_percent_of_their_mean_size": null}, "ωB97M-V on a cluster against r²SCAN+rVV10": {"on_each_member's_sign": {"agree": 3, "disagree": 0}, "on_each_pair's_order": {"agree": 1, "disagree": 0, "too_close_to_tell": 2}, "mean_difference": 0.0867, "mean_absolute_difference_as_percent_of_the_mean_size": 22.0, "mean_absolute_difference_in_changes_between_members_as_percent_of_their_mean_size": null}}}, {"quantity": "the reaction energy, in eV", "methods_and_checks": ["Plane-wave PAW DFT on slabs in VASP 6.6.1, with no zero-point terms. A learned potential proposed the structures, r²SCAN+rVV10 converged them, and any other method is a single point on those. Where 17 saddles from the same search were set against experiments, mostly for small molecules on silicon and metals, r²SCAN+rVV10's energy from the gas was off by 0.38 eV on average (70% of their mean size), and too low in 16. Against seven measured activation energies of eliminations from silanes, halodisilanes and germanes in the gas, r²SCAN+rVV10 with zero-point terms was off by 0.18 eV on average (8%), and missed our mark on the changes between like reactions (0.28 eV off, or about 100% of their mean size). On those molecules ωB97M-V (7%) and CCSD(T) (5%) met our marks. The highest step of one atom's removal didn't predict the measured activation energies of eight whole etches of Si and SiO₂, and missed our mark. Three of those, all by halogens or their atoms, had a stage for which no path to a stable product was found, and the other five were off by 0.8 eV on average (about 80%). These checks, and any counts of repeated searches, are from calculations in our DFT code, another code. The quickest 26 of 28 steps that were searched afresh in both codes had the same sort of outcome, though in one a search found only a part of the path. Their r²SCAN+rVV10 barriers and other energies differed by a mean 0.018 eV (under 2%), and by at most 0.05 eV but for two reaction energies (0.13 and 0.28 eV), whose searches probably found different products. The other 2 weren't compared. RPBE has no dispersion term, so can put a state that dispersion binds, as it does a large adsorbed molecule, far too high. The methods' agreement is therefore also counted without it. A value “on a cluster” is a hybrid's on the slab, corrected to the named method on a cluster that is cut from it, and so isn't independent of that hybrid's."], "members": [{"member": "0, (*O)₃SiF, bond to *O (a back bond)", "note": "Its own record lists a doubt. It counts from a form of the surface 0.25 eV below the prepared one.", "r²SCAN+rVV10": -1.47, "CCSD(T) on a cluster": -1.37, "HSE06-D3(BJ)": -1.33, "rev-vdW-DF2": -1.36, "RPBE": -0.87, "ωB97M-V on a cluster": -1.35}, {"member": "1, (*O)₂SiF₂, bond to *O (a back bond)", "note": "Its own record lists a doubt. It's to the lowest product found, which is at another bond or site than the path. The path's own is -0.43 eV in r²SCAN+rVV10.", "r²SCAN+rVV10": -0.62, "HSE06-D3(BJ)": -0.48, "rev-vdW-DF2": -0.53, "RPBE": 0.07}, {"member": "2, (*O)SiF₃, bond to *O (a back bond)", "note": "Its own record lists a doubt. It's to the lowest product found. The path's own is +0.21 eV in r²SCAN+rVV10.", "r²SCAN+rVV10": -0.1, "HSE06-D3(BJ)": -0.04, "rev-vdW-DF2": -0.14, "RPBE": -0.2}], "agreement": {"margin": 0.03, "all methods but CCSD(T) on a cluster and RPBE and ωB97M-V on a cluster": {"on_each_member's_sign": {"agree": 3, "disagree": 0}, "on_each_pair's_order": {"agree": 3, "disagree": 0}}, "all methods": {"on_each_member's_sign": {"agree": 2, "disagree": 1}, "on_each_pair's_order": {"agree": 2, "disagree": 1}}, "HSE06-D3(BJ) against r²SCAN+rVV10": {"on_each_member's_sign": {"agree": 3, "disagree": 0}, "on_each_pair's_order": {"agree": 3, "disagree": 0}, "mean_difference": 0.113, "mean_absolute_difference_as_percent_of_the_mean_size": 15.5, "mean_absolute_difference_in_changes_between_members_as_percent_of_their_mean_size": 5.8}, "rev-vdW-DF2 against r²SCAN+rVV10": {"on_each_member's_sign": {"agree": 3, "disagree": 0}, "on_each_pair's_order": {"agree": 3, "disagree": 0}, "mean_difference": 0.0533, "mean_absolute_difference_as_percent_of_the_mean_size": 11.0, "mean_absolute_difference_in_changes_between_members_as_percent_of_their_mean_size": 10.9}, "RPBE against r²SCAN+rVV10": {"on_each_member's_sign": {"agree": 2, "disagree": 1}, "on_each_pair's_order": {"agree": 2, "disagree": 1}, "mean_difference": 0.397, "mean_absolute_difference_as_percent_of_the_mean_size": 63.5, "mean_absolute_difference_in_changes_between_members_as_percent_of_their_mean_size": 57.7}}}]}